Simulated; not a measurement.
{"step": "Ti(C6H6)2* → Ti(cyclo[CCHCHCHCHCH])(C6H6)* + H*", "covered_by": "Ti*, 32 in the cell, or 17.6 a nm²", "abbreviations": {"C6H6": "benzene, C6H6"}, "face": "C54-TiSi₂(111)", "about": "Part of a network of reactions for the thermal atomic layer deposition of TiSi2 on itself. The slab was cut from the crystal at rev-vdW-DF2's lattice (a = 4.805, b = 8.267, c = 8.541 Å), and is 6.9 Å thick, with its lowest 42% of atoms held and Si outermost. In rev-vdW-DF2 it had the lowest surface energy of 26 endings of 9 low-index faces that aren't polar, each in its smallest cell, at chemical potentials midway between those of the film's equilibria with its two neighbouring solids. In rev-vdW-DF2's tests of this slab with Cl, CO and an adatom, a finer k-mesh than the energies' moved an energy of adsorption by up to 0.01 eV (1.1%), a wider cell (where the site was the same) by 0.006 eV (0.5%), and more held layers by 0.04 eV (3.5%), where the percentages are of those energies' mean size. The film is taken to be this form of the crystal, though it may grow in another, or be amorphous.", "method": "Plane-wave PAW DFT in our DFT code. rev-vdW-DF2 made the structures and vibrations, from starts that learned potentials proposed, and r²SCAN+rVV10, optB88-vdW and RPBE are single points on those structures. optB88-vdW is close kin to rev-vdW-DF2, so their agreement shows little. RPBE has no dispersion, so it binds large fragments too weakly, to the slab and to each other. A star marks what is adsorbed. Energies are electronic, with no zero-point energy unless they say so. PET-MAD ran with D3 dispersion. The slab is Ti32Si64, with its lowest 40 atoms held, in a cell of 1.82 nm² by 27.5 Å, with a dipole correction. Its k-mesh is 2×2 shifted for structures and 2×2 shifted for energies, which are extrapolated from a Gaussian smearing of 0.2 eV. Each energy had a search for lower electronic states. rev-vdW-DF2's also tested for a magnet, and the other methods have spin only where it found one. In a bond or a structure the slab's atoms are marked (s) and the layer's (l), and z is from the slab's highest atom under the layer alone. Atoms count as bonded within 1.22 times the sum of their covalent radii plus 0.1 Å, and hollows of different stacking aren't told apart. Wavenumbers are with the slab held still, so by the reduced mass the stretch of a bond to one of its atoms is too low, by up to about half where that atom is much the lighter. The layer is held still too, so the stretch of a heavy atom's bond to one of its light atoms can be several times too low. The layer serves as the surface. Its atoms stay near their places in the lowest arrangement found in which all touch the slab, and none of the slab's moves by over about 1.8 Å. Each energy is taken against that layer alone. Whatever the equation names is added to the whole layer. Whether such a layer would form, or last at a process's temperature, isn't tested here. Each reactant and product is at its lowest found, in a cell of its own with the whole layer. But Ti(C6H6)2* was sought by landing the free molecule, so a lower form may lie behind a barrier. A path may pass through such a form, and the values still count from the given one.", "the_layer_alone_in_rev-vdW-DF2": {"copies_by_their_bonds": {"Ti to 3 Si and 1 Ti": 8, "Ti to 1 Si": 8, "Ti to 2 Si": 8, "Ti to 4 Si and 2 Ti": 8}, "contacts_of_bonding_length_between_copies": {"Ti–Ti": 104}, "it_rebuilds_the_face": "It moves atoms of the slab by up to about 0.9 Å."}, "search": "The learned potential PET-MAD began 18 scans and 40 guesses with the bonds half made, and refined the lowest. Another search began from a low pose of Ti(C6H6)2* that DFT had relaxed. DFT tried only the lowest few paths, and a lower one may exist. Moves between sites are taken to be faster than the step.", "known_errors": ["Against 15 barriers of small molecules on Ru, Rh, Ir and NiAl, derived from measurements (three are those of functionals that match molecular beams, one of them RPBE), the mean absolute error was 0.41 eV (46% of the mean size) in rev-vdW-DF2, 0.50 (55%) in r²SCAN+rVV10, 0.35 (39%) in optB88-vdW and 0.16 (18%) in RPBE. On average rev-vdW-DF2 put the 7 from the gas 0.56 eV (77%) too low, the 5 splittings on the surface 0.29 eV (31%) too low and the 3 recombinations 0.28 eV (22%) too high. In rev-vdW-DF2, 29 differences between them of over 0.2 eV (0.87 on average) were 58% off, and 86% had the right sign. So rev-vdW-DF2 missed our pass mark (0.2 eV and 25%, with differences under 50% off and 85% right in sign). RPBE met it. Trends between faces are barely tested. No measured case had a halogen, a precursor or a large ligand, or was on Mo or a silicide.", "In all 26 whole reactions that were checked against tabulated enthalpies (of metal halides, carbonyls and RuO₄), all four methods put the way from the gaseous precursor to the film too far uphill, by a mean 1.6 to 1.9 eV a molecule (47% to 57% of the mean size). Their spread doesn't show this error, and how it's shared among the steps is unknown.", "That check is of clean faces. Among spectators only two values were checked, water's binding among O on Ru and CO's barrier to burning among O on Rh (with 0.44 of a layer, against the measured 0.5), and the mean absolute error was 0.18 eV (20% of the mean size) in rev-vdW-DF2, 0.33 (37%) in r²SCAN+rVV10, 0.18 (21%) in optB88-vdW and 0.27 (30%) in RPBE. These are too few for a pass.", "A lower arrangement may exist. A fragment that is no step's reactant has seldom had such a start.", "Of 161 random states and tops on covered faces, a search twice as long from another seed found one lower by over 0.1 eV for 29 (18%), by 1.12 eV at most, and only a higher one for 25. It found one for 1 of the 2 that had none.", "In 14 random cases with no spin in the narrower cells, VASP's r²SCAN+rVV10 gave the saddles' heights over their two ends within 0.008 eV of this program's on average (1.0% of their mean size), and 0.04 eV at worst."], "outcome": "The top is a saddle that was converged on DFT's forces, with a negative curvature along its mode. DFT relaxations from its two sides gave the structures before and after it. Those could stop at 0.05 eV/Å, so either may be a shelf and no true minimum.", "top_above_the_reactants_eV": {"covered": {"rev-vdW-DF2": 0.12, "r²SCAN+rVV10": 0.17, "optB88-vdW": 0.16, "RPBE": 0.16, "range": "0.05 eV, 33% of their mean size (0.05 eV without RPBE)"}, "clean": {"rev-vdW-DF2": 0.58, "r²SCAN+rVV10": 0.61, "optB88-vdW": 0.7, "RPBE": 0.75}}, "top_above_the_free_molecule_eV": {"covered": {"rev-vdW-DF2": -4.08, "r²SCAN+rVV10": -4.3, "optB88-vdW": -3.94, "RPBE": -1.49, "range": "2.81 eV, 81% of their mean size (0.36 eV without RPBE)", "signs": "agree"}, "clean": {"rev-vdW-DF2": -0.48, "r²SCAN+rVV10": -0.55, "optB88-vdW": -0.46, "RPBE": 0.99}}, "rise_of_the_top_from_the_clean_face_eV": {"rev-vdW-DF2": -3.6, "r²SCAN+rVV10": -3.75, "optB88-vdW": -3.48, "RPBE": -2.49, "range": "1.26 eV, 38% of their mean size (0.27 eV without RPBE)", "signs": "agree"}, "rates": {"about": "By transition-state theory, at kT/h over the highest in free energy of the top and the two sides, with no tunnelling, diffusion or count of equivalent paths. Where two fragments meet, a constant is per site, and is to be multiplied by both coverages. The adsorbate's atoms vibrate harmonically on a rigid slab, with imaginary modes and those under 50 cm⁻¹ raised to that, which understates the entropy of what is loosely bound. They leave out the layer's own vibrations and the entropy of its arrangements. The products apart have no energy here, so no rise to them is counted.", "°C": [200, 300, 400], "forward": {"rev-vdW-DF2_zero_point_change_to_the_top_eV": -0.1, "rev-vdW-DF2_prefactor_over_the_top_at_300_°C_per_s": "9.4e+12", "log10_rate_constant_per_s": {"rev-vdW-DF2": [12.7, 12.8, 12.9], "r²SCAN+rVV10": [12.2, 12.4, 12.5], "optB88-vdW": [12.3, 12.5, 12.6], "RPBE": [12.3, 12.5, 12.6], "range": [0.5, 0.4, 0.4], "range_without_RPBE": [0.5, 0.4, 0.4]}}, "from_the_gas": {"about": "Of an ideal gas that is trapped at every collision, and then either leaves or takes this step, on 15 sites a nm².", "collisions_per_site_and_s_at_10_Pa": [5700.0, 5100.0, 4700.0], "log10_chance_per_collision": {"rev-vdW-DF2": [0.0, 0.0, 0.0], "r²SCAN+rVV10": [0.0, 0.0, 0.0], "optB88-vdW": [0.0, 0.0, 0.0], "RPBE": [0.0, 0.0, 0.0], "range": [0.0, 0.0, 0.0], "range_without_RPBE": [0.0, 0.0, 0.0]}}}, "in_rev-vdW-DF2": {"apart": {"Ti(C6H6)2*": "Ti to 3 Ti; C to 1 Ti (×4); H to 1 Ti (×5); C to 3 Ti (×3)"}, "along_the_path": {"before": {"eV_against_the_top_on_the_structures_mesh": -0.11, "parting_C10–H11_Å": 1.2, "bonded": "Ti to 3 Ti; C to 1 Ti (×4); H to 1 Ti (×5); C to 3 Ti (×3)"}, "top": {"eV_against_the_top_on_the_structures_mesh": 0.0, "parting_C10–H11_Å": 1.48, "bonded": "Ti to 3 Ti; C to 1 Ti (×4); C to 4 Ti; H to 2 Ti; C to 3 Ti (×2); H to 1 Ti (×3)"}, "after": {"eV_against_the_top_on_the_structures_mesh": -1.16, "parting_C10–H11_Å": 2.72, "bonded": "Ti to 3 Ti; C to 1 Ti (×4); C to 4 Ti; H to 3 Ti; C to 3 Ti (×2); H to 1 Ti (×3)"}}, "at_the_top": {"bonds_to_the_slab_Å": {"Ti1–Ti(l)": [3.04, 3.06, 3.07], "C2–Ti(l)": [2.28], "C8–Ti(l)": [2.19], "C10–Ti(l)": [2.17, 2.37, 2.37, 2.51], "H11–Ti(l)": [1.93, 1.96], "C12–Ti(l)": [2.24, 2.28, 2.49], "H13–Ti(l)": [1.93], "C16–Ti(l)": [2.15], "H17–Ti(l)": [2.01], "C18–Ti(l)": [2.37, 2.4, 2.51], "C20–Ti(l)": [2.08], "H21–Ti(l)": [2.02]}, "own_bonds_Å": {"Ti1–C2": 2.35, "Ti1–C4": 2.28, "C2–C4": 1.44, "Ti1–C6": 2.28, "C4–C6": 1.4, "Ti1–C8": 2.38, "C6–C8": 1.45, "C8–C10": 1.52, "C2–C12": 1.51, "C10–C12": 1.5, "C12–H13": 1.16, "Ti1–C14": 2.33, "Ti1–C16": 2.31, "C14–C16": 1.43, "C16–C18": 1.52, "C18–H19": 1.14, "Ti1–C20": 2.32, "C18–C20": 1.53, "Ti1–C22": 2.3, "C20–C22": 1.44, "Ti1–C24": 2.38, "C14–C24": 1.4, "C22–C24": 1.4}, "bader_charge_e": "not given, as its basins were doubtful", "work_function_eV": {"the_layer_alone": 3.52, "with_it": 3.27}, "moment_of_the_cell_μB": {"the_layer_alone": 6.02, "with_it": 4.22}, "wavenumbers_cm-1": "921i 82 107 149 159 191 211 217 249 284 298 311 317 328 358 395 401 427 436 485 524 525 551 553 587 599 722 729 748 755 766 773 802 811 817 833 856 890 895 907 917 950 954 1006 1029 1060 1084 1099 1126 1141 1165 1171 1176 1270 1291 1305 1315 1354 1359 1364 1451 1456 1483 1487 2303 2441 2551 2563 2691 2758 3058 3068 3074 3094 3097", "structure_Å": "Ti1 0.00 0.00 4.10; C2 2.32 0.39 3.99; H3 2.89 1.36 3.98; C4 1.93 -0.03 5.31; H5 2.03 0.63 6.17; C6 1.34 -1.29 5.43; H7 1.00 -1.67 6.39; C8 1.16 -2.08 4.23; H9 0.76 -3.10 4.43; C10 2.22 -2.02 3.13; H11 3.09 -3.16 3.46; C12 2.85 -0.66 3.04; H13 4.00 -0.54 3.05; C14 -1.92 -0.73 5.19; H15 -2.11 -1.77 5.45; C16 -2.28 -0.28 3.88; H17 -2.99 -1.00 3.36; C18 -2.40 1.20 3.52; H19 -3.44 1.65 3.68; C20 -1.32 1.89 4.36; H21 -1.34 3.03 4.29; C22 -0.93 1.42 5.66; H23 -0.35 2.08 6.30; C24 -1.29 0.13 6.10; H25 -0.98 -0.22 7.08; Ti(l) -1.94 -0.38 1.76; Ti(l) -0.71 2.47 2.45; Ti(l) 0.01 -2.53 2.42; Ti(l) 2.40 1.25 1.88; Ti(l) 2.01 -1.32 1.08; Ti(l) 4.68 -2.32 2.76; Ti(l) 2.78 -3.75 1.62; Ti(l) -3.09 1.90 1.21"}}, "doubts": ["Some of these results are doubtful; see the notes after them."], "notes_on_the_results": {"doubts": ["Ti(C6H6)2* moves an atom of the slab or the layer by 1.52 Å, so it doesn't simply lie on the face as that was cut.", "On PET-MAD 36 of 112 starts of Ti(C6H6)2* broke up, so it may split as it lands. Its state is only the lowest that stayed whole.", "The top moves an atom of the slab or the layer by 1.47 Å, so it doesn't simply lie on the face as that was cut.", "The layer alone has a moment in r²SCAN+rVV10 that differs from rev-vdW-DF2's by over 2 μB, so that energy may include the slab's own magnetism."]}, "run_times": ["a search for a fragment's layers with the learned potential PET-MAD (139 atoms): 6,732 s on 16 vCPUs (AMD EPYC).", "anneals by molecular dynamics, and relaxations with a learned potential, and not DFT (128 atoms): 128 s on one shared H100.", "relaxations with a learned potential, and not DFT (128 atoms): 1 s on one shared H100.", "rev-vdW-DF2 relaxation of a slab in our DFT code, 5 runs (128 atoms): 596 to 979 s each on 16 vCPUs (AMD EPYC, Intel Xeon).", "rev-vdW-DF2 single point on a slab in our DFT code, with a search for lower electronic states, 4 runs (128 to 153 atoms): 262 to 2,064 s each on 16 vCPUs (AMD EPYC, Intel Xeon).", "a search for a fragment's poses with the learned potential PET-MAD (153 atoms): 1,739 s on 16 vCPUs (Intel Xeon).", "a search for a step's saddles with the learned potential PET-MAD, 2 runs (153 atoms): 1,551 to 2,200 s each on 16 vCPUs (Intel Xeon).", "rev-vdW-DF2 search for a saddle and its ends in our DFT code, with the learned potential PET-MAD choosing the steps, 2 runs (153 atoms): 6,380 to 18,969 s each on 16 vCPUs (Intel Xeon).", "r²SCAN+rVV10 single point on a slab in our DFT code, with a search for lower electronic states, 2 runs (128 to 153 atoms): 755 to 1,654 s each on 16 vCPUs (AMD EPYC, Intel Xeon).", "optB88-vdW single point on a slab in our DFT code, with a search for lower electronic states, 2 runs (128 to 153 atoms): 408 to 564 s each on 16 vCPUs (AMD EPYC, Intel Xeon).", "RPBE single point on a slab in our DFT code, with a search for lower electronic states, 2 runs (128 to 153 atoms): 278 to 378 s each on 16 vCPUs (AMD EPYC, Intel Xeon).", "rev-vdW-DF2 force constants of an adsorbate by finite differences in our DFT code, 5 runs (153 atoms): 3,464 to 6,402 s each on 16 vCPUs (Intel Xeon)."]}